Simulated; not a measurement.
{"step": "W(CO)* → W* + CO*", "face": "tetragonal WSi₂(112)", "about": "Part of a network of reactions for the thermal atomic layer deposition of WSi2 on itself. The slab was cut from the crystal at rev-vdW-DF2's lattice (a = 3.226, c = 7.858 Å), and is 8.4 Å thick, with its lowest 57% of atoms held and Si outermost. In rev-vdW-DF2 it had the lowest surface energy of 19 endings of 9 low-index faces that aren't polar, each in its smallest cell, at chemical potentials midway between those of the film's equilibria with its two neighbouring solids. In rev-vdW-DF2's tests of this slab with Cl, CO and an adatom, a finer k-mesh than the energies' moved an energy of adsorption by up to 0.005 eV (0.3%), a wider cell (where the site was the same) by 0.04 eV (2.4%), and more held layers by 0.09 eV (5.5%), where the percentages are of those energies' mean size. Its outer atoms shift off their symmetric places, in patterns that lie within 0.02 eV a cell of one another. The film is taken to be this form of the crystal, though it may grow in another, or be amorphous.", "method": "Plane-wave PAW DFT in our DFT code. rev-vdW-DF2 made the structures and vibrations, from starts that learned potentials proposed, and r²SCAN+rVV10, optB88-vdW and RPBE are single points on those structures. optB88-vdW is close kin to rev-vdW-DF2, so their agreement shows little, and RPBE has no dispersion, so it binds large fragments too weakly. A star marks what is adsorbed. Each fragment is alone in its cell on a clean face, where a film that grows is crowded and rough. Energies are electronic, with no zero-point energy unless they say so. The slab is W24Si60, with its lowest 48 atoms held, in a cell of 1.24 nm² by 25 Å, with a dipole correction. Its k-mesh is 2×2 shifted for structures and 3×3 for energies, which are extrapolated from a Gaussian smearing of 0.2 eV. Each energy had a search for lower electronic states. rev-vdW-DF2's also tested for a magnet, and the other methods have spin only where it found one. Wavenumbers are with the slab held still, so by the reduced mass the stretch of a bond to one of its atoms is too low, by up to about half where that atom is much the lighter. Reactants and products are each at their lowest found, and apart, from runs that aren't among those timed here. Atoms count as bonded within 1.22 times the sum of their covalent radii plus 0.1 Å, and hollows of different stacking aren't told apart.", "search": "The learned potential PET-MAD began 18 scans and 40 guesses with the bonds half made, and refined the lowest, which it also tried at 24 other places. Another learned potential climbed from 32 copies of the lowest tops. DFT tried 4 of the lowest paths, and a lower one may exist. Moves between sites and conformers are taken to be faster than the step. One calculator jumped between all these structures, which is the likely cause of any warning on its trajectory's energy.", "known_errors": ["Against 15 barriers of small molecules on Ru, Rh, Ir and NiAl, derived from measurements (three are those of functionals that match molecular beams, one of them RPBE), the mean absolute error was 0.41 eV (46% of the mean size) in rev-vdW-DF2, 0.50 (55%) in r²SCAN+rVV10, 0.35 (39%) in optB88-vdW and 0.16 (18%) in RPBE. On average rev-vdW-DF2 put the 7 from the gas 0.56 eV (77%) too low, the 5 splittings on the surface 0.29 eV (31%) too low and the 3 recombinations 0.28 eV (22%) too high. In rev-vdW-DF2, 29 differences between them of over 0.2 eV (0.87 on average) were 58% off, and 86% had the right sign. So rev-vdW-DF2 missed our pass mark (0.2 eV and 25%, with differences under 50% off and 85% right in sign). RPBE met it. Trends between faces are barely tested. No measured case had a halogen, a precursor or a large ligand, or was on Mo or a silicide.", "In all 26 whole reactions that were checked against tabulated enthalpies (of metal halides, carbonyls and RuO₄), all four methods put the way from the gaseous precursor to the film too far uphill, by a mean 1.6 to 1.9 eV a molecule (47% to 57% of the mean size). Their spread doesn't show this error, and how it's shared among the steps is unknown.", "A random 162 steps were searched again on PET-MAD alone, about three times as hard and from another seed. In rev-vdW-DF2 its top was over 0.1 eV lower (about 14% of a typical barrier) in 24, and that much higher in 11. Only 10 of the lower ones were converged saddles that lead to the products, and those were at most 0.5 eV lower.", "As a test of the program alone, VASP made r²SCAN+rVV10 single points on the same structures for 1099 steps of smaller fragments without spin. Its barriers differed from our DFT code's by a mean 0.004 eV (0.6% of their mean size), and by at most 0.03."], "outcome": "The top is a saddle that was converged on DFT's forces, with a negative curvature along its mode. DFT relaxations from its two sides gave the structures before and after it. Those could stop at 0.05 eV/Å, so either may be a shelf and no true minimum.", "top_above_the_reactants_eV": {"rev-vdW-DF2": 1.24, "r²SCAN+rVV10": 1.37, "optB88-vdW": 1.23, "RPBE": 1.46, "range": "0.23 eV, 17% of their mean size (0.14 eV without RPBE)"}, "reaction_energy_eV": {"rev-vdW-DF2": 1.33, "r²SCAN+rVV10": 1.52, "optB88-vdW": 1.31, "RPBE": 1.48, "range": "0.21 eV, 15% of their mean size (0.21 eV without RPBE)", "signs": "agree"}, "rates": {"about": "By transition-state theory, at kT/h over the highest in free energy of the top and the two sides, with no tunnelling, diffusion or count of equivalent paths. Where two fragments meet, a constant is per site, and is to be multiplied by both coverages. The adsorbate's atoms vibrate harmonically on a rigid slab, with imaginary modes and those under 50 cm⁻¹ raised to that, which understates the entropy of what is loosely bound.", "°C": [200, 300, 400], "forward": {"rev-vdW-DF2_zero_point_change_to_the_top_eV": -0.01, "rev-vdW-DF2_prefactor_over_the_top_at_300_°C_per_s": "6.6e+11", "log10_rate_constant_per_s": {"rev-vdW-DF2": [-1.6, 1.0, 2.6], "r²SCAN+rVV10": [-3.6, -0.7, 1.3], "optB88-vdW": [-1.4, 1.0, 2.6], "RPBE": [-3.7, -1.0, 0.9], "range": [2.3, 2.0, 1.7], "range_without_RPBE": [2.2, 1.7, 1.3]}}, "backward": {"rev-vdW-DF2_zero_point_change_to_the_top_eV": -0.01, "rev-vdW-DF2_prefactor_over_the_top_at_300_°C_per_s": "1.7e+12", "log10_rate_constant_per_s": {"rev-vdW-DF2": [13.0, 13.1, 13.0], "r²SCAN+rVV10": [13.0, 13.1, 13.1], "optB88-vdW": [13.0, 13.0, 12.9], "RPBE": [12.5, 12.5, 12.5], "range": [0.5, 0.6, 0.6], "range_without_RPBE": [0.0, 0.1, 0.2]}}}, "in_rev-vdW-DF2": {"apart": {"W(CO)*": "W to 5 Si and 2 W", "W*": "W to 5 Si and 2 W", "CO*": "C to 1 W"}, "along_the_path": {"before": {"eV_against_the_top_on_the_structures_mesh": -0.54, "parting_W1–C2_Å": 2.12, "bonded": "W to 5 Si and 2 W; C to 1 Si and 1 W"}, "top": {"eV_against_the_top_on_the_structures_mesh": 0.0, "parting_W1–C2_Å": 2.76, "bonded": "W to 5 Si and 2 W; C to 1 W"}, "after": {"eV_against_the_top_on_the_structures_mesh": -0.02, "parting_W1–C2_Å": 3.18, "bonded": "W to 5 Si and 2 W; C to 1 W"}}, "at_the_top": {"bonds_to_the_slab_Å": {"W1–Si(s)": [2.44, 2.44, 2.46, 2.49, 2.52], "W1–W(s)": [3.15, 3.19], "C2–W(s)": [2.01]}, "own_bonds_Å": {"C2–O3": 1.18}, "bader_charge_e": -0.55, "bader_charges_e": {"W1": -0.01, "C2": 0.58, "O3": -1.13}, "work_function_eV": {"clean": 4.63, "with_it": 4.74}, "d_band_centre_of_the_bonded_atoms_when_clean_eV": -0.31, "largest_move_of_a_slab_atom_Å": 0.32, "wavenumbers_cm-1": "44i 112 125 141 162 332 397 436 1812", "structure_Å": "W1 0.00 0.00 0.63; C2 -0.84 2.60 0.99; O3 -0.79 2.72 2.16; Si(s) 0.03 0.08 -1.81; W(s) 2.52 -0.72 -1.20; W(s) -0.78 2.57 -1.02; Si(s) -1.55 -1.59 -0.54; Si(s) 1.70 1.55 -0.33; Si(s) 0.83 -2.25 0.14; Si(s) -2.32 0.66 0.18"}}, "notes": ["In rev-vdW-DF2, r²SCAN+rVV10, optB88-vdW the top lies below the reactants or the products, so the barrier is only the rise to the higher of those."], "run_times": ["a search for a fragment's poses with the learned potential PET-MAD (87 atoms): 491 s on 16 vCPUs (AMD EPYC).", "a search for a step's saddles with the learned potential PET-MAD (87 atoms): 1,881 s on 16 vCPUs (AMD EPYC).", "rev-vdW-DF2 search for a saddle and its ends in our DFT code, with the learned potential PET-MAD choosing the steps (87 atoms): 1,378 s on 16 vCPUs (AMD EPYC).", "rev-vdW-DF2 relaxation of a slab in our DFT code (84 atoms): 26 s on 16 vCPUs (AMD EPYC).", "rev-vdW-DF2 single point on a slab in our DFT code, with a search for lower electronic states, 3 runs (84 to 87 atoms): 16 to 231 s each on 16 vCPUs (AMD EPYC).", "r²SCAN+rVV10 single point on a slab in our DFT code, with a search for lower electronic states, 2 runs (84 to 87 atoms): 82 to 120 s each on 16 vCPUs (AMD EPYC).", "optB88-vdW single point on a slab in our DFT code, with a search for lower electronic states, 2 runs (84 to 87 atoms): 29 to 44 s each on 16 vCPUs (AMD EPYC).", "RPBE single point on a slab in our DFT code, with a search for lower electronic states, 2 runs (84 to 87 atoms): 19 to 32 s each on 16 vCPUs (AMD EPYC).", "searches for saddles and their ends with a learned potential, and not DFT (87 atoms): 31 s on one shared H100.", "rev-vdW-DF2 force constants of an adsorbate by finite differences in our DFT code (87 atoms): 334 s on 16 vCPUs (AMD EPYC)."]}